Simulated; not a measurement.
{"material": "amorphous SiO₂/largely crystalline HfO₂ with an oxide layer of Bi, at 10.9×10¹⁴ cations/cm²", "family": "thinner and thicker dipole layers between amorphous silica and largely crystalline hafnia", "design": {"dopant": "Bi", "codopant": null, "share": 50, "cations": 12}, "added_cations_1e14_per_cm2": {"Bi": 10.88}, "method": "Learned potentials made this structure. NEP89 quenched the two films, and PET-MAD relaxed them, and then, with every mass set to 25 u, melted the middle of the stack at 5000 K, held it at 3200 K for 4.5 ps, cooled it to 1400 K in 9 ps and then to 100 K, and relaxed it. r²SCAN at 500 eV (PAW, Γ point, dipole correction) then relaxed it for up to 12 steps, towards 0.12 eV/Å. Atoms tagged 0 stayed where the potentials put them, and those tagged 2 moved as one body. The undoped stacks' and crystalline oxides' values were calculated beforehand in the DFT code, with the same PAW files. A threshold shift is the vacuum step of a blank, which is the same stack with a layer of HfO₂, less this stack's. The blank's layer has as many cations as this one. What HSE06 adds to the blank is taken from a blank with eight. No cell was tested for whether bonds still join the silica to the hafnia.", "check_against_measurements": "At this dose the method failed its check. With La, Al and Y, mean shifts from the blank were 0.37 V off, where predicting no shift gives 0.29, though the three came out in the measured order. From the stack with no layer, which wasn't the check's zero, they were 0.20 V off. The measured values were interpolated or scaled from other doses, and the other elements and quantities are unchecked at this one. No measured shift was compared for Bi.", "limits": "There is no silicon channel, gate metal or fixed charge, and the layer was put at the interface by hand. The potentials have no explicit long-range electrostatics. PET-MAD's energies favour large dipoles more than r²SCAN's do, so it probably exaggerates differences between layers. The slab's free faces can set its gap. The melt's height is fixed by an assumed volume for each oxide, which the added thickness mostly repeats.", "note": "This is one small glass. Its step scatters from glass to glass by 0.6 to 1.2 V, depending on the layer, so only the mean of many is a prediction. A state's shares are as the DFT code divides it among the atoms, and another division would give other shares.", "zero_of_the_shifts": "The blank only adds HfO₂ to HfO₂, which should shift nothing, yet its vacuum step lies 0.41 ± 0.05 V from that of the stack with no layer, for an unknown cause. So the zero of these shifts is unsure by about that much, and those from the blank were mostly more negative than the measured ones.", "threshold_shift_of_all_cells_V": {"mean": -0.987, "standard_error": 0.062, "cells": 127, "mean_from_the_stack_with_no_layer": -0.577}, "r2SCAN": {"vacuum_step_hafnia_less_silica_eV": -1.467, "slab_gap_eV": 2.764, "highest_filled_state_shares": {"O": 0.77, "Si": 0.03, "Hf": 0.01, "Bi": 0.19}, "lowest_empty_state_shares": {"O": 0.43, "Si": 0.01, "Hf": 0.07, "Bi": 0.5}, "threshold_shift_V": -0.311, "largest_force_left_eV_per_angstrom": 0.099, "dopants": {"Bi": {"effective_coordination_number": 4.04, "oxygen_bond_angstrom": 2.23, "share_of_its_oxygens_on_Si": 0.48, "share_of_its_oxygens_on_Hf": 0.52}}, "Si_O_Si_bridges": 38, "oxygens_on_one_Si": 20, "O_O_bonds": 0}, "structure_from_the_learned_potentials": {"cell_angstrom": [10.5, 10.5, 31.0], "elements": "O O O Si O O Si Si O O O O O O Si O O Si Si O O O Si O O Si Si Si Si O O O Si Si O O O O O O O O O Si O Si O O O O O O Si Si Si O Si O Si O Si O O Si O Si Si O O O O O O O Hf O O O Hf O O O Hf O O O O Hf Hf Hf O Hf Hf Hf O Hf Hf O Hf O Hf Hf O O O Hf Hf O O O O O Hf O O O Hf O O O Hf Hf O Hf O Hf Hf O O O O O O O O O Hf O O O O O O O O O O Bi Bi O Bi Bi Bi O O Bi O O O Bi O Bi O Bi Bi O O O Bi O Bi O O O", "tags": "001010111011001110000110000011110101011110001100110011000111111100001100212122211211121222112121112111212212211112122212222121111112221122221212111111111111111111111111111111", "positions_angstrom": [[1.993, 1.491, 8.775], [4.124, 2.274, 7.378], [10.102, 8.021, 12.402], [9.264, 4.665, 5.854], [6.778, 7.07, 10.184], [5.684, 2.677, 5.347], [4.796, 10.258, 9.41], [2.445, 3.691, 16.104], [4.953, 1.304, 9.864], [8.797, 4.752, 7.408], [7.198, 8.772, 12.223], [0.63, 5.605, 9.322], [2.145, 7.383, 7.838], [10.11, 0.345, 8.53], [7.228, 5.586, 10.657], [0.424, 8.901, 16.13], [5.028, 2.948, 11.942], [0.971, 0.713, 7.768], [4.201, 2.12, 5.772], [4.209, 0.537, 5.41], [8.827, 8.846, 5.864], [0.842, 3.591, 15.757], [8.681, 10.434, 9.193], [0.707, 1.694, 6.485], [6.186, 9.282, 5.843], [2.077, 8.446, 6.606], [9.853, 7.606, 6.173], [4.667, 9.713, 6.231], [2.975, 10.359, 11.625], [3.392, 7.35, 14.917], [6.7, 5.309, 12.119], [6.839, 4.593, 9.374], [0.854, 7.152, 8.803], [9.861, 3.184, 15.168], [7.365, 2.613, 7.478], [2.869, 2.537, 17.179], [4.688, 10.034, 7.82], [2.225, 7.624, 12.477], [3.464, 3.39, 9.729], [0.975, 8.067, 10.11], [1.404, 9.945, 11.838], [10.065, 7.369, 7.8], [2.804, 2.816, 5.199], [7.881, 3.848, 8.395], [3.478, 9.713, 10.206], [4.119, 2.345, 10.812], [1.689, 9.894, 7.21], [1.978, 3.761, 7.476], [8.487, 0.981, 10.429], [0.991, 6.16, 14.278], [3.549, 8.567, 5.93], [7.71, 10.076, 7.867], [0.985, 8.355, 11.709], [10.055, 4.669, 10.097], [2.926, 2.761, 8.345], [8.186, 3.61, 5.181], [1.425, 3.113, 6.091], [6.072, 9.512, 10.006], [7.221, 8.557, 10.592], [2.882, 1.485, 11.504], [2.474, 6.58, 13.734], [8.64, 8.969, 9.94], [9.892, 2.517, 13.671], [9.35, 9.047, 15.635], [9.304, 6.249, 5.437], [7.235, 2.443, 5.855], [7.643, 9.903, 6.256], [7.726, 0.898, 5.565], [9.196, 3.47, 9.365], [3.586, 8.098, 17.971], [0.268, 4.088, 5.52], [0.856, 7.983, 5.622], [8.264, 4.765, 25.767], [1.672, 8.29, 21.995], [1.719, 3.012, 25.391], [1.163, 3.155, 20.623], [8.261, 1.266, 25.762], [0.248, 10.014, 24.005], [9.634, 8.263, 24.292], [5.202, 5.087, 18.155], [6.11, 7.699, 18.008], [0.246, 3.015, 24.004], [0.164, 8.125, 20.617], [9.306, 1.258, 22.056], [6.353, 9.974, 19.651], [2.971, 10.02, 23.808], [4.197, 8.37, 22.081], [1.72, 10.014, 25.393], [1.72, 6.512, 25.386], [6.971, 6.513, 25.394], [3.817, 10.154, 19.94], [5.156, 4.599, 20.104], [4.386, 8.265, 24.289], [2.77, 10.019, 21.695], [3.014, 8.265, 25.759], [0.151, 1.339, 20.542], [4.964, 8.405, 19.526], [6.815, 7.615, 20.574], [6.967, 3.013, 25.391], [8.995, 4.585, 15.183], [7.843, 2.98, 21.454], [7.986, 7.976, 18.646], [0.571, 1.264, 25.819], [3.956, 2.965, 20.088], [3.014, 4.763, 25.757], [9.634, 1.264, 24.292], [2.836, 2.825, 21.746], [5.823, 8.267, 25.819], [5.496, 3.012, 24.001], [6.106, 9.576, 14.639], [5.805, 5.95, 15.632], [9.066, 10.122, 14.489], [5.306, 1.287, 19.926], [2.973, 6.515, 23.803], [6.092, 2.956, 15.647], [5.498, 6.515, 24.005], [4.381, 1.263, 24.291], [0.573, 4.766, 25.817], [9.317, 4.711, 21.87], [8.222, 10.014, 23.808], [6.969, 10.014, 25.391], [9.632, 4.764, 24.292], [8.264, 8.264, 25.765], [4.319, 6.502, 16.907], [0.573, 8.261, 25.818], [2.966, 6.675, 21.724], [8.0, 6.427, 21.707], [6.689, 4.867, 21.557], [1.175, 9.973, 20.251], [5.44, 1.375, 17.996], [9.121, 2.677, 19.905], [8.221, 6.514, 23.809], [0.248, 6.513, 23.997], [5.822, 4.763, 25.816], [6.693, 1.353, 21.54], [4.114, 1.238, 22.107], [4.385, 4.763, 24.287], [5.82, 1.263, 25.818], [2.967, 3.009, 23.804], [3.013, 1.265, 25.767], [3.406, 3.317, 14.841], [8.218, 3.017, 23.807], [3.801, 4.732, 22.063], [5.5, 10.015, 23.998], [3.404, 5.476, 13.042], [3.993, 9.95, 12.807], [8.89, 5.65, 10.71], [10.417, 4.742, 19.878], [7.391, 0.11, 13.371], [1.232, 6.169, 20.795], [8.549, 1.072, 17.868], [7.042, 4.56, 16.684], [9.467, 6.238, 13.387], [1.599, 1.187, 22.012], [8.764, 6.525, 17.569], [1.638, 9.714, 17.972], [4.245, 6.536, 20.181], [9.121, 2.173, 16.204], [0.661, 7.931, 18.586], [5.103, 4.314, 13.57], [0.057, 0.875, 18.461], [4.522, 1.596, 16.136], [9.331, 8.088, 22.214], [7.621, 9.853, 21.535], [0.201, 6.639, 16.663], [9.052, 9.408, 19.874], [9.101, 7.499, 15.124], [6.52, 3.108, 19.82], [10.356, 1.875, 11.693], [2.75, 5.221, 16.672], [5.044, 8.221, 13.451], [0.297, 3.887, 11.304], [8.514, 9.376, 17.036], [9.143, 6.706, 20.065]]}, "structure_after_r2SCAN": {"cell_angstrom": [10.5, 10.5, 31.0], "elements": "O O O Si O O Si Si O O O O O O Si O O Si Si O O O Si O O Si Si Si Si O O O Si Si O O O O O O O O O Si O Si O O O O O O Si Si Si O Si O Si O Si O O Si O Si Si O O O O O O O Hf O O O Hf O O O Hf O O O O Hf Hf Hf O Hf Hf Hf O Hf Hf O Hf O Hf Hf O O O Hf Hf O O O O O Hf O O O Hf O O O Hf Hf O Hf O Hf Hf O O O O O O O O O Hf O O O O O O O O O O Bi Bi O Bi Bi Bi O O Bi O O O Bi O Bi O Bi Bi O O O Bi O Bi O O O", "tags": "001010111011001110000110000011110101011110001100110011000111111100001100212122211211121222112121112111212212211112122212222121111112221122221212111111111111111111111111111111", "positions_angstrom": [[1.993, 1.491, 8.775], [4.124, 2.274, 7.378], [10.066, 7.876, 12.399], [9.264, 4.665, 5.854], [6.67, 7.082, 10.197], [5.684, 2.677, 5.347], [4.746, 10.218, 9.398], [2.381, 3.142, 15.695], [4.878, 1.273, 9.748], [8.797, 4.752, 7.408], [7.075, 8.755, 12.244], [0.689, 5.576, 9.281], [2.145, 7.383, 7.838], [10.11, 0.345, 8.53], [7.233, 5.613, 10.578], [0.182, 8.216, 15.862], [5.156, 2.795, 11.793], [0.971, 0.713, 7.768], [4.201, 2.12, 5.772], [4.209, 0.537, 5.41], [8.827, 8.846, 5.864], [0.842, 2.968, 15.166], [8.668, 10.41, 9.178], [0.707, 1.694, 6.485], [6.186, 9.282, 5.843], [2.077, 8.446, 6.606], [9.853, 7.606, 6.173], [4.667, 9.713, 6.231], [2.938, 10.293, 11.609], [3.334, 6.947, 14.881], [6.927, 5.26, 12.089], [6.815, 4.592, 9.338], [0.854, 7.152, 8.803], [9.77, 2.749, 14.84], [7.365, 2.613, 7.478], [2.762, 1.964, 16.735], [4.688, 10.034, 7.82], [2.201, 7.494, 12.484], [3.433, 3.38, 9.743], [0.946, 8.038, 10.125], [1.385, 9.853, 11.882], [10.065, 7.369, 7.8], [2.804, 2.816, 5.199], [7.881, 3.848, 8.395], [3.429, 9.659, 10.18], [4.107, 2.278, 10.756], [1.689, 9.894, 7.21], [1.978, 3.761, 7.476], [8.462, 0.994, 10.386], [0.928, 5.822, 14.076], [3.549, 8.567, 5.93], [7.71, 10.076, 7.867], [0.956, 8.258, 11.745], [10.048, 4.708, 10.028], [2.926, 2.761, 8.345], [8.186, 3.61, 5.181], [1.425, 3.113, 6.091], [6.04, 9.527, 10.008], [7.155, 8.561, 10.616], [2.893, 1.419, 11.486], [2.418, 6.307, 13.627], [8.587, 8.975, 9.977], [9.503, 2.006, 13.386], [9.105, 8.448, 15.49], [9.304, 6.249, 5.437], [7.235, 2.443, 5.855], [7.643, 9.903, 6.256], [7.726, 0.898, 5.565], [9.209, 3.451, 9.346], [3.225, 7.316, 17.888], [0.268, 4.088, 5.52], [0.856, 7.983, 5.622], [7.892, 3.832, 25.448], [1.358, 7.374, 21.654], [1.348, 2.08, 25.072], [0.828, 2.231, 20.278], [7.89, 0.333, 25.444], [-0.124, 9.081, 23.687], [9.263, 7.33, 23.974], [4.98, 4.25, 17.855], [5.733, 6.887, 17.783], [-0.126, 2.082, 23.685], [-0.157, 7.256, 20.283], [8.935, 0.361, 21.733], [6.113, 9.073, 19.275], [2.599, 9.088, 23.489], [3.87, 7.456, 21.707], [1.349, 9.081, 25.074], [1.349, 5.579, 25.068], [6.599, 5.58, 25.076], [3.582, 9.35, 19.696], [4.836, 3.696, 19.781], [4.015, 7.332, 23.971], [2.443, 9.14, 21.388], [2.643, 7.333, 25.44], [-0.196, 0.386, 20.22], [4.636, 7.551, 19.387], [6.48, 6.731, 20.315], [6.596, 2.08, 25.073], [9.088, 4.239, 14.865], [7.498, 2.098, 21.08], [7.634, 7.245, 18.36], [0.2, 0.332, 25.5], [3.679, 2.021, 19.776], [2.643, 3.83, 25.439], [9.262, 0.331, 23.973], [2.511, 1.897, 21.42], [5.452, 7.334, 25.501], [5.125, 2.08, 23.683], [5.973, 9.422, 14.646], [5.635, 5.31, 15.504], [8.847, 9.807, 14.659], [5.045, 0.403, 19.441], [2.601, 5.582, 23.485], [6.055, 2.163, 15.281], [5.127, 5.582, 23.686], [4.01, 0.33, 23.973], [0.202, 3.833, 25.498], [8.986, 3.787, 21.487], [7.85, 9.081, 23.49], [6.598, 9.081, 25.073], [9.261, 3.831, 23.973], [7.893, 7.331, 25.446], [4.084, 5.909, 16.673], [0.202, 7.328, 25.499], [2.618, 5.739, 21.393], [7.691, 5.536, 21.363], [6.359, 3.954, 21.22], [0.898, 9.09, 19.933], [5.172, 0.475, 17.535], [8.784, 1.728, 19.525], [7.849, 5.581, 23.49], [-0.123, 5.58, 23.679], [5.451, 3.831, 25.498], [6.325, 0.503, 21.156], [3.739, 0.328, 21.869], [4.014, 3.83, 23.969], [5.449, 0.33, 25.499], [2.596, 2.076, 23.486], [2.642, 0.332, 25.449], [3.429, 2.91, 14.466], [7.847, 2.084, 23.489], [3.447, 3.798, 21.746], [5.129, 9.082, 23.68], [3.371, 5.262, 12.863], [3.984, 9.858, 12.763], [8.881, 5.783, 10.422], [10.118, 3.835, 19.528], [7.309, 0.106, 13.513], [0.905, 5.251, 20.445], [8.369, 0.505, 17.447], [6.767, 3.874, 16.561], [9.404, 5.897, 13.034], [1.234, 0.282, 21.698], [8.288, 5.764, 17.215], [1.369, 8.831, 17.641], [3.917, 5.595, 19.875], [9.062, 1.934, 16.055], [0.278, 7.123, 18.277], [5.049, 4.087, 13.458], [-0.204, 0.062, 18.124], [4.338, 0.921, 15.661], [9.0, 7.148, 21.904], [7.28, 9.018, 21.254], [-0.244, 5.806, 16.256], [8.779, 8.628, 19.687], [8.774, 6.985, 14.832], [6.246, 2.253, 19.39], [10.273, 1.831, 11.41], [2.542, 4.634, 16.364], [5.028, 8.112, 13.34], [0.092, 3.985, 11.374], [8.257, 8.609, 16.897], [8.815, 5.847, 19.712]]}, "run_times": ["melt and quench of 2 cells with the learned potential PET-MAD, 64 runs (174 atoms): 2,103 to 5,799 s each on 4 vCPUs (AMD EPYC, Intel Xeon).", "r²SCAN relaxation, 127 runs (174 atoms): 125 to 728 s each on 16 vCPUs (AMD EPYC, Intel Xeon).", "HSE06 single point, 4 runs (174 atoms): 515 to 901 s each on 16 vCPUs (AMD EPYC)."]}